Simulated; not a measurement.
{"material": "amorphous Sb₃₉Ge₂₅Te₃₆", "family": "selector and phase-change alloys", "design": {"base": "Ge", "second": "Sb", "second_percent": 39, "third": "Te", "third_percent": 36, "fourth": null, "fourth_percent": 0}, "nominal_atomic_percent": {"Ge": 25.0, "Sb": 39.0, "Te": 36.0}, "method": "One cell of this glass, which learned potentials quenched from the melt and DFT then relaxed. One cell's values scatter about the glass's. The melts were cooled under a load, which was chosen to bring six trial glasses near their measured densities. So fast a quench leaves more disorder than a real glass has, and the composition may really crystallise or unmix. VASP then calculated the cells in r²SCAN+rVV10 at one k-point, without spin. A cell counts as relaxed if no force is over 0.15 eV/Å. A learned potential proposes how the ions follow a strain or a field, and directions in which it slides are pinned. That can leave one cell's modulus a fifth too high. The moduli are Voigt's averages, an upper bound. Neighbours are counted within 0.4 Å of the sum of their covalent radii but not across four-membered rings, and their means are over the atoms. The mean bond length averages each kind of bond's median. The formation energy is from the elements' crystals and molecules, whose runs had their own cutoff and k-meshes, with no correction. The electrons' responses are plain r²SCAN's. The spectrum is of independent electrons on a finer mesh, with the empty bands raised by HSE06's shift. Tauc's line is fitted where α is 100,000 to 400,000 per cm. The index is at 1550 nm, from that spectrum alone. The index leaves out the defects' absorption, below the Tauc gap or under 0.25 eV in r²SCAN. A nearly gapless cell's index can be a fifth from the others'.", "check_against_measurements": {"summary": "Against measurements on chalcogenide films and glasses, this method's mean error, and its root-mean-square error in a change, were: density 3% low and 4% (32 cases, and 1 with no value); Young's modulus 14% low and 20% (32 cases); index 7% high and 11% (18 cases); dielectric constant κ 4% high and 24% (8 cases, and 2 with no value); Tauc gap 22% low and 29% (27 cases). Over amorphous materials of all sorts, they were 1% high and 2% for 50 bond lengths, and 1% high and 13% for 53 coordination numbers. Between like materials the Tauc gap did no better than predicting no change. There were too few cases to judge dielectric constant κ. No formation energy or thermal conductivity was compared.", "properties": {"density": {"bar": "met", "least_change_taken_as_resolved": "10%"}, "Young's modulus": {"bar": "missed, with an error in a change of 20%, against a bar of 13% and 44% for predicting no change", "least_change_taken_as_resolved": "22%"}, "refractive index": {"bar": "missed, with an error in a change of 11%, against a bar of 3.5% and 22% for predicting no change", "least_change_taken_as_resolved": "13%"}, "mean bond length": {"bar": "missed, with an error in a change of 2.7% among films, against a bar of 2% and 22% for predicting no change", "least_change_taken_as_resolved": "4%"}, "mean coordination number": {"bar": "missed, with an error in a change of 13% (15% among films), against a bar of 10% and 69% for predicting no change", "least_change_taken_as_resolved": "17%"}}, "failed": {"Tauc gap, between like materials": "an error in a change of 29%, against a bar of 9% and 24% for predicting no change"}}, "atoms_in_the_cell": {"Ge": 24, "Sb": 38, "Te": 35}, "density_g_per_cm3": 5.883, "youngs_modulus_gpa": 32.676, "mean_coordination": 3.072, "mean_bond_length_angstrom": 2.796, "formation_energy_ev_per_atom": 0.084, "bulk_modulus_gpa": 25.093, "shear_modulus_gpa": 12.735, "failures": [], "structure_from_the_learned_potential": {"cubic_cell_side_angstrom": 14.447, "positions_angstrom": {"Ge": [[13.887, 1.322, 12.754], [10.94, 3.007, 6.613], [7.23, 2.507, 7.09], [2.673, 5.433, 9.835], [0.221, 8.399, 9.566], [4.536, 7.021, 9.62], [11.116, 0.748, 7.815], [4.489, 5.138, 6.288], [6.07, 5.853, 8.126], [5.026, 7.894, 11.856], [10.076, 9.89, 4.265], [9.839, 6.753, 6.199], [1.095, 6.706, 11.182], [0.327, 2.734, 10.895], [3.89, 11.688, 13.056], [7.579, 10.437, 13.465], [0.426, 13.827, 10.011], [2.709, 7.782, 12.89], [4.243, 13.902, 2.528], [5.59, 10.314, 11.861], [2.214, 6.502, 2.967], [8.619, 6.899, 2.142], [6.596, 11.311, 9.801], [12.693, 13.843, 2.511]], "Sb": [[2.847, 1.887, 8.153], [11.721, 2.63, 4.14], [0.293, 11.35, 12.389], [8.999, 4.991, 10.246], [11.118, 7.422, 13.354], [11.044, 11.953, 8.943], [12.071, 2.872, 14.054], [5.913, 3.654, 2.61], [12.561, 13.822, 11.515], [1.937, 12.705, 3.274], [10.822, 1.037, 1.548], [2.996, 2.945, 10.876], [14.429, 1.518, 8.533], [2.089, 10.06, 14.231], [11.3, 5.347, 3.295], [12.01, 9.013, 9.346], [13.51, 4.479, 1.626], [13.35, 6.356, 5.175], [13.713, 4.933, 11.99], [7.455, 6.374, 12.446], [7.94, 1.997, 13.842], [6.797, 10.038, 7.457], [3.425, 6.138, 0.504], [11.55, 6.301, 10.684], [3.473, 2.041, 2.449], [3.736, 2.036, 14.0], [10.233, 11.187, 0.391], [4.495, 12.056, 6.444], [2.912, 13.83, 11.416], [5.609, 12.72, 0.509], [0.695, 9.985, 5.39], [14.248, 1.514, 5.114], [8.89, 12.238, 10.829], [1.857, 10.392, 10.143], [2.071, 4.576, 7.339], [8.343, 7.258, 8.458], [6.298, 10.743, 2.651], [7.971, 0.403, 10.026]], "Te": [[1.729, 4.076, 14.14], [10.88, 1.599, 10.423], [8.832, 8.808, 11.718], [6.67, 8.524, 0.777], [4.131, 8.913, 7.871], [12.294, 9.998, 12.161], [12.97, 11.529, 1.471], [9.551, 5.179, 14.309], [13.761, 6.858, 0.114], [10.788, 8.497, 1.961], [6.182, 0.305, 12.466], [5.997, 13.515, 4.492], [4.45, 6.869, 4.33], [1.421, 14.407, 13.864], [9.452, 11.594, 6.703], [0.42, 0.959, 2.366], [8.514, 0.14, 7.02], [11.963, 8.788, 6.18], [7.996, 8.219, 4.778], [0.252, 8.353, 3.108], [5.269, 13.522, 9.129], [8.856, 12.079, 2.7], [10.027, 13.908, 13.727], [3.392, 10.307, 4.267], [5.145, 2.67, 5.447], [1.064, 7.686, 7.12], [8.698, 4.159, 5.743], [12.513, 4.861, 7.586], [0.368, 11.861, 8.31], [5.905, 4.109, 14.022], [6.234, 3.498, 9.331], [1.191, 4.409, 4.2], [7.556, 1.399, 2.157], [2.253, 14.034, 5.71], [12.488, 13.664, 5.135]]}}, "structure_relaxed_by_dft": {"cubic_cell_side_angstrom": 14.515, "positions_angstrom": {"Ge": [[14.002, 1.287, 12.849], [10.728, 2.967, 6.564], [7.216, 2.492, 7.014], [2.743, 5.494, 9.851], [0.211, 8.474, 9.679], [4.662, 7.047, 9.637], [11.056, 0.665, 7.705], [4.543, 5.266, 6.309], [6.197, 5.852, 8.132], [5.124, 7.94, 11.866], [10.037, 9.956, 4.35], [9.904, 6.614, 6.064], [1.157, 6.746, 11.244], [0.358, 2.759, 10.99], [4.005, 11.775, 13.0], [7.666, 10.514, 13.437], [0.492, 13.923, 10.0], [2.813, 7.822, 12.891], [4.162, 13.826, 2.548], [5.692, 10.36, 11.817], [2.224, 6.655, 2.969], [8.552, 6.971, 2.131], [6.695, 11.357, 9.751], [12.644, 13.91, 2.603]], "Sb": [[2.937, 2.003, 8.223], [11.823, 2.756, 4.18], [0.347, 11.439, 12.487], [9.109, 5.057, 10.256], [11.267, 7.406, 13.422], [11.198, 12.074, 8.97], [12.138, 2.815, 14.155], [5.828, 3.617, 2.666], [12.621, 13.92, 11.478], [1.832, 12.738, 3.399], [10.856, 1.18, 1.7], [3.041, 3.014, 10.941], [0.079, 1.605, 8.57], [2.268, 10.103, 14.233], [11.291, 5.474, 3.374], [12.066, 9.121, 9.536], [13.514, 4.551, 1.678], [13.387, 6.417, 5.232], [13.87, 4.988, 12.14], [7.517, 6.388, 12.518], [8.021, 2.006, 14.035], [6.696, 10.169, 7.3], [3.441, 6.179, 0.486], [11.709, 6.319, 10.721], [3.446, 1.917, 2.429], [3.744, 1.954, 14.062], [10.168, 11.283, 0.391], [4.414, 12.063, 6.558], [2.963, 13.92, 11.446], [5.619, 12.76, 0.513], [0.518, 10.052, 5.571], [14.289, 1.41, 5.247], [9.005, 12.296, 10.84], [1.925, 10.447, 10.255], [2.11, 4.668, 7.365], [8.512, 7.184, 8.375], [6.211, 10.72, 2.634], [8.068, 0.416, 10.087]], "Te": [[1.768, 4.06, 14.256], [10.969, 1.584, 10.354], [9.003, 8.774, 11.854], [6.702, 8.599, 0.696], [4.105, 8.892, 7.88], [12.411, 10.059, 12.296], [12.894, 11.613, 1.514], [9.664, 5.174, 14.419], [13.997, 6.952, 0.261], [10.761, 8.495, 2.023], [6.377, 0.303, 12.547], [5.91, 13.47, 4.552], [4.566, 6.9, 4.247], [1.481, 14.356, 13.965], [9.476, 11.651, 6.779], [0.293, 0.919, 2.424], [8.457, 0.041, 6.983], [11.891, 8.765, 6.232], [7.982, 8.174, 4.794], [0.214, 8.484, 3.128], [5.31, 13.603, 9.227], [8.697, 12.139, 2.649], [10.152, 14.004, 13.896], [3.241, 10.339, 4.496], [5.036, 2.752, 5.45], [1.005, 7.729, 7.219], [8.534, 4.188, 5.518], [12.365, 4.799, 7.507], [0.718, 11.964, 8.223], [5.926, 4.052, 14.048], [6.306, 3.487, 9.323], [1.14, 4.529, 4.053], [7.448, 1.303, 2.239], [2.288, 14.294, 5.683], [12.607, 13.623, 5.227]]}}, "run_times": ["melt and quench on a learned NEP in LAMMPS, and an anneal on PET-MAD-S 1.6, 6 runs (97 to 103 atoms): 1,020 to 1,228 s each on 4 vCPUs (AMD EPYC).", "r²SCAN+rVV10 relaxation in VASP, 6 runs (97 to 103 atoms): 525 to 1,357 s each on 16 vCPUs (AMD EPYC, Intel Xeon).", "r²SCAN response to a field in VASP (97 atoms): 3,143 s on 16 vCPUs (AMD EPYC).", "r²SCAN+rVV10 force constants in VASP (97 atoms): 714 s on 16 vCPUs (AMD EPYC).", "r²SCAN+rVV10 elastic constants in VASP, 6 runs (97 to 103 atoms): 773 to 1,426 s each on 16 vCPUs (AMD EPYC, Intel Xeon).", "HSE06 levels in VASP, 4 runs (97 to 103 atoms): 175 to 252 s each on 16 vCPUs (AMD EPYC, Intel Xeon).", "r²SCAN optical spectrum in VASP, 4 runs (97 to 103 atoms): 556 to 2,231 s each on 16 vCPUs (AMD EPYC).", "r²SCAN response to a field in VASP, with no result, 3 runs: 76 to 10,294 s each on 16 vCPUs (AMD EPYC, Intel Xeon)."]}